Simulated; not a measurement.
{"formula": "AgRuF6", "space_group": "R-3", "property": "refractive index and optical absorption", "method": {"name": "r²SCAN by independent particles, moved to HSE06's gap, without excitons, local fields, phonons or spin–orbit coupling", "program": "dft", "known_error": "We have no test on magnets, and in our tests on 54 other crystals with direct gaps over 1.2 eV, it missed the refractive index measured below the gap by 3% on average."}, "notes": ["In a magnet one shift for all transitions is crude, and those within an ion's own shell, which colour many such crystals, are missing.", "The onsets share the error of HSE06's gap. In our one test on a magnet of a 4d or 5d metal HSE06's gap was about 2 eV wider than the measured one, and in 44 magnetic insulators of 3d metals it missed by 0.7 eV on average.", "The remaining notes are on the crystal's structure and ground state.", "r²SCAN can choose the wrong magnetic order, or give one to a crystal that really has none."], "caution": "Some of these results are doubtful; see the notes after them.", "structure": {"cell": {"a": 5.192, "c": 15.069}, "sites": [["Ag", "3a", 0, 0, 0], ["Ru", "3b", 0, 0, 0.5], ["F", "18f", 0.0174, 0.3022, 0.4274]], "relaxed_in": "r²SCAN", "starting_structure": "a calculated one from the Alexandria database"}, "values": {"refractive_index_at_long_wavelengths": 2.08, "electronic_permittivity": 4.33, "refractive_index_at_589_nm": 4.18, "refractive_index_at_589_nm_by_polarisation": {"across c": 3.79, "along c": 4.87}, "birefringence_at_long_wavelengths": 0.128, "birefringence_at_589_nm": 1.271, "abbe_number": null, "onset_of_direct_absorption_at_1_per_μm_eV": 2.01, "onset_above_band_gap_eV": 0.0, "onset_of_direct_absorption_at_10_per_μm_eV": 2.07, "direct_absorption_at_589_nm_per_μm": 22, "efficiency_of_an_ideal_solar_cell_0.5_μm_thick_by_direct_absorption_percent": 19.4}, "ground_state": {"method": "r²SCAN", "program": "dft", "energy_above_hull_meV_per_atom": 0, "magnetic_order": "antiferromagnetic"}, "notes_on_the_results": {"notes": ["Every transition is moved up by 0.98 eV, which makes the least direct gap 2.01 eV, as in HSE06. That is also its band gap.", "The transition across r²SCAN's least direct gap is weak: its Kane energy 2|p|²/m is 0.06 eV, as a mean over polarisations (0.08 across c and 0.01 along c). No transition at that point up to 3.0 eV higher has a mean Kane energy of 1 eV. But absorption is strong just above that gap, so the transition across the least direct gap doesn't describe the edge.", "The polarisations' onsets lie close together: their spread, from where one reaches 1 per μm to where all do, is 0.07 eV.", "Up to 9 eV, the mean ε₂, smoothed, has 6 peaks, of which the lowest in energy and the most prominent are 12 at 2.2 eV, 2.2 at 3.0 eV, 2.5 at 4.3 eV and 5.2 at 5.4 eV.", "Light of 589 nm lies above the direct gap, so the index there is the real part of a complex one, which we haven't tested and which can change fast with the wavelength. The mean index doesn't rise from 656 nm to 486, where it is 2.79 and 0.21, so it has no Abbe number.", "Sunlight (AM1.5G) offers 14.4 mA/cm² above the band gap of 2.01 eV, of which a film 500 nm thick on a mirror, with no reflection at its front, absorbs 12.4. With only the radiative loss of a perfect absorber with that gap, a film's efficiency would be 19.4%.", "The order of its spins splits polarisations that the given structure makes alike, so the spread of the onsets is unsure, and the birefringence may owe something to that order.", "The remaining notes are on the crystal's structure and ground state.", "Without a U, the gap in r²SCAN of a compound with moments on an open d shell can be several times too narrow.", "The ground state leaves out spin–orbit coupling, which is strong on Ru, and can change or remove the moments, and with them the order and any gap."]}, "run_times": {"this_property": ["HSE06 single point with band energies (16 atoms, 30 k-points, bands at 8 k-points, spin-polarised): 61 s on 16 vCPUs (AMD EPYC).", "r²SCAN single point with independent-particle optics, 2 runs (16 atoms, 200 k-points, spin-polarised): 37 s (1 k-point for the optics, 32 empty bands) and 18 min (60 empty bands) on 16 vCPUs (AMD EPYC).", "Together these used 5.2 vCPU-hours."]}}